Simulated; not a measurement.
{"formula": "LaYGa2O6", "space_group": "Pmc2_1", "property": "electronic permittivity and Born charges", "method": {"name": "HSE06 perturbation theory, with the ions held, on the structure from r²SCAN", "program": "dft", "known_error": "In our tests of HSE06 on 19 crystals without moments, the electronic permittivity was typically 2% from the measured one, and at worst 35% too low."}, "notes": ["The indices and the reflectance, at normal incidence, hold well below the gap and above the vibrations, and the polarisability is by Clausius and Mossotti's relation. A single permittivity is a mean over directions, and the single index and the reflectance follow from the mean electronic permittivity. The principal indices are listed lowest first, and the birefringence is their spread.", "Tensors have x along a and y in the plane of a and b, and a Born tensor is that of the atom at its site's listed position, with a row for each direction of the field. An element's sites are numbered in the structure's order.", "The structure's stability wasn't tested in HSE06.", "The remaining notes are on the crystal's structure and ground state.", "The gap in r²SCAN is typically 20 to 30% too narrow, by our tests."], "structure": {"cell": {"a": 7.711, "b": 5.383, "c": 5.522}, "sites": [["La", "2a", 0, 0.2398, 0], ["Y", "2b", 0.5, 0.2626, 0.1002], ["Ga", "4c", 0.2577, 0.2471, 0.5421], ["O", "2a", 0, 0.32, 0.5513], ["O", "2b", 0.5, 0.1486, 0.5058], ["O", "4c", 0.2153, 0.0468, 0.243], ["O", "4c", 0.3063, 0.4565, 0.8335]], "relaxed_in": "r²SCAN", "starting_structure": "a calculated one from the Open Quantum Materials Database"}, "values": {"electronic_permittivity": 4.18, "refractive_index": 2.04, "principal_refractive_indices": [2.034, 2.044, 2.055], "birefringence": 0.021, "reflectance_below_the_gap": 0.118, "electronic_polarisability_Å3_per_formula_unit": 14.1, "electronic_permittivity_tensor": [[4.14, 0, 0], [0, 4.22, 0], [0, 0, 4.18]], "born_charges_e": [{"site": "La", "mean": 4.13, "tensor": [[3.93, 0, 0], [0, 4.32, -0.33], [0, -0.14, 4.15]]}, {"site": "Y", "mean": 3.89, "tensor": [[3.87, 0, 0], [0, 3.96, -0.15], [0, -0.05, 3.85]]}, {"site": "Ga", "mean": 3.35, "tensor": [[3.36, 0.08, -0.02], [0.06, 3.33, 0.08], [-0.1, 0.09, 3.36]]}, {"site": "O1", "mean": -2.53, "tensor": [[-2.63, 0, 0], [0, -2.67, 0.23], [0, 0.19, -2.29]]}, {"site": "O2", "mean": -2.41, "tensor": [[-2.72, 0, 0], [0, -2.38, 0.32], [0, 0.3, -2.12]]}, {"site": "O3", "mean": -2.47, "tensor": [[-2.35, -0.01, -0.18], [-0.03, -2.49, -0.15], [-0.13, -0.15, -2.58]]}, {"site": "O4", "mean": -2.43, "tensor": [[-2.23, -0.11, -0.08], [-0.14, -2.46, -0.18], [-0.07, -0.22, -2.58]]}]}, "ground_state": {"method": "r²SCAN", "program": "dft", "energy_above_hull_meV_per_atom": 37, "magnetic_order": "none"}, "run_times": {"this_property": ["HSE06 single point (20 atoms, 18 k-points): 26 s on 16 vCPUs (Intel Xeon).", "HSE06 DFPT permittivity and Born charges with their ground state (20 atoms, 18 k-points, further k-points of its own for the field's response): 2.5 min on 16 vCPUs (Intel Xeon).", "Together these used 46 vCPU-minutes."]}}